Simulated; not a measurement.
{"formula": "PbTa2V2O11", "space_group": "R-3m", "property": "electronic permittivity and Born charges", "method": {"name": "HSE06 perturbation theory, with the ions held, on the structure from r²SCAN", "program": "dft", "known_error": "In our tests of HSE06 on 19 crystals without moments, the electronic permittivity was typically 2% from the measured one, and at worst 35% too low."}, "notes": ["The indices and the reflectance, at normal incidence, hold well below the gap and above the vibrations, and the polarisability is by Clausius and Mossotti's relation. A single permittivity is a mean over directions, and the single index and the reflectance follow from the mean electronic permittivity. The principal indices are listed lowest first, and the birefringence is their spread.", "Tensors have x along a and y in the plane of a and b, and a Born tensor is that of the atom at its site's listed position, with a row for each direction of the field. An element's sites are numbered in the structure's order.", "The values leave out spin–orbit coupling.", "The remaining notes are on the crystal's structure and ground state.", "In our tests on thirteen oxides of pentavalent V, the gap in r²SCAN was from 13% narrower than the measured one to 30% wider, and more often wider.", "With spin–orbit coupling a gap in r²SCAN is usually too narrow, so it needn't be nearer the real one than the gap without."], "caution": "Some of these results are doubtful; see the notes after them.", "values": {"electronic_permittivity": 4.18, "refractive_index": 2.05, "principal_refractive_indices": [1.994, 2.07, 2.07], "birefringence": 0.076, "reflectance_below_the_gap": 0.118, "electronic_polarisability_Å3_per_formula_unit": 29.7, "electronic_permittivity_tensor": [[4.29, 0, 0], [0, 4.29, 0], [0, 0, 3.98]], "born_charges_e": [{"site": "Pb", "mean": 3.39, "tensor": [[3.01, 0, 0], [0, 3.01, 0], [0, 0, 4.14]]}, {"site": "Ta", "mean": 8.49, "tensor": [[8.66, 0, 0], [0, 8.66, 0], [0, 0, 8.15]]}, {"site": "V", "mean": 4.38, "tensor": [[4.94, 0, 0], [0, 4.94, 0], [0, 0, 3.25]]}, {"site": "O1", "mean": -1.43, "tensor": [[-0.87, 0, 0], [0, -0.87, 0], [0, 0, -2.54]]}, {"site": "O2", "mean": -3.19, "tensor": [[-1.21, 0, 0], [0, -5.65, 2.68], [0, 2.36, -2.69]]}, {"site": "O3", "mean": -2.79, "tensor": [[-4.08, 1.82, 1.39], [1.82, -1.98, -0.8], [1.09, -0.63, -2.3]]}]}, "structure": {"cell": {"a": 5.558, "c": 27.06}, "sites": [["Pb", "3a", 0, 0, 0], ["Ta", "6c", 0, 0, 0.1292], ["V", "6c", 0, 0, 0.3933], ["O", "6c", 0, 0, 0.3331], ["O", "9d", 0.5, 0, 0.5], ["O", "18h", 0.1609, 0.8391, 0.0793]], "relaxed_in": "r²SCAN", "starting_structure": "a calculated one from the Open Quantum Materials Database"}, "ground_state": {"method": "r²SCAN", "program": "dft", "energy_above_hull_meV_per_atom": 12, "magnetic_order": "none"}, "notes_on_the_results": {"notes": ["The structure's stability wasn't tested in HSE06. In r²SCAN a vibration at Γ is imaginary, at 60i cm⁻¹."]}, "run_times": {"this_property": ["HSE06 single point (16 atoms, 16 k-points): 13 s on 16 vCPUs (Intel Xeon).", "HSE06 DFPT permittivity and Born charges with their ground state (16 atoms, 16 k-points, further k-points of its own for the field's response): 2.2 min on 16 vCPUs (Intel Xeon).", "Together these used 38 vCPU-minutes."]}}